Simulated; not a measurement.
{"formula": "NaPd3Si2", "space_group": "Imm2", "property": "optical response and colour of a metal", "method": {"name": "r²SCAN", "program": "dft", "known_error": "In our tests on 21 metals, its reflectance near 633 nm missed the measured one by 4 percentage points in the median, but by 19 to 28 in copper, TiN and AuAl₂, and in an earlier test by 38 in VN."}, "notes": ["The spectrum is that of independent particles, without local fields or spin–orbit coupling. The free electrons' damping isn't calculated, but taken as 0.1 eV. The transitions between bands are smeared by 0.1 eV, and their lifetimes, which would smooth peaks and dips, are left out.", "A reflectance is a flat surface's at normal incidence, and the colour is that of its mirror reflection in daylight. They and ε are means over polarisations. The film is free-standing and has that mean ε, and the sunlight is AM1.5G. The sphere is far smaller than the wavelength, and a value for a range is a mean over photon energy.", "The lowest plasmon is taken as the first energy at which ε₁ rises through zero with an ε₂ under 2, or under 5 if that zero is sharp. The strongest peak of energy loss can lie far higher. Over 8 eV ε₁ often grazes zero, so the plasmon can be many eV wide, and another zero could have counted. Its energy hasn't been tested against measurement."], "values": {"unscreened_plasma_energy_of_free_electrons_eV": 3.12, "least_unscreened_plasma_energy_over_polarisations_eV": 2.95, "polarisation_of_plasmon_and_onset": "none, as they are those of the mean ε", "lowest_plasmon_eV": 16.44, "interband_onset_eV": null, "reflectance_percent": {"450 nm": 43, "550 nm": 48, "633 nm": 54, "650 nm": 55}, "permittivity_at_633_nm": {"ε1": -4.4, "ε2": 17}, "interband_ε2": {"0.5 eV": 37, "0.75 eV": 23, "1 eV": 30, "1.25 eV": 26, "1.5 eV": 21, "2 eV": 16, "3 eV": 9.4, "5 eV": 6.3}, "plasmonic_quality_−ε1/ε2_at_633_nm": 0.26, "colour_CIELAB": {"L*": 75, "a*": 3, "b*": 5, "C*": 6}, "sunlight_absorbed_by_an_opaque_piece_percent": 47, "daylight_through_a_10_nm_film_percent": 33, "width_of_hyperbolic_range_eV": 0.0, "absorption_of_a_small_sphere_in_water_um2_per_um3": {"400 to 700 nm": 21, "700 to 1350 nm": 5.8}, "mean_interband_ε2_from_800_to_2500_nm": 26}, "structure": {"cell": {"a": 7.06, "b": 9.747, "c": 5.695}, "sites": [["Na", "2a", 0, 0, 0], ["Na", "2b", 0, 0.5, 0.4355], ["Pd", "4c", 0.2159, 0, 0.4843], ["Pd", "8e", 0.2008, 0.2494, 0.2281], ["Si", "4d", 0, 0.1906, 0.5551], ["Si", "4d", 0, 0.3453, 0.9216]], "relaxed_in": "r²SCAN", "starting_structure": "a calculated one from the Materials Project"}, "ground_state": {"method": "r²SCAN", "program": "dft", "energy_above_hull_meV_per_atom": 0, "magnetic_order": "none"}, "notes_on_the_results": {"notes": ["The free electrons' plasma energy is 3.12 eV (2.9 along a, 3.3 along b and 3.2 along c). The mean ε₁ first rises through zero at 0.73 eV, but with an ε₂ of 26 that is too damped to count as a plasmon. The lowest zero that is sharp, or has little loss, is the plasmon at 16.44 eV.", "Up to 8 eV, the mean ε₂ of the transitions between bands has a local peak of 33 at 1.1 eV. It is already over 1 at 0.3 eV, the lowest energy that is looked at, so no onset is given. A clear window, in which it stays under 1 just above the plasmon, is looked for only where the plasmon lies under 5 eV.", "At 633 nm, by axis, ε is −9.8 + 26i along a, −2.5 + 14i along b and −0.93 + 11i along c. Depending on the polarisation, it reflects 66% along a, 52% along b and 45% along c, a contrast of 21 points.", "The absorption of a small sphere of it in water has no strong, clear peak between 0.5 and 5 eV, but rises to 58 μm² per μm³ by 5 eV. The sphere's plasmon needs ε₁ near −3.5 and a small ε₂.", "From 4.02 eV to 8 eV, the highest that is looked at, ε₁ is negative for one polarisation and positive for another, and that is the widest of several such stretches. But to count as hyperbolic it has to be larger in size than ε₂ in both, and no such range is 0.05 eV wide. Within that stretch it comes nearest at 5.64 eV, where ε is −1.3 + 6.3i along a, 1.7 + 5.1i along b and 0.93 + 5.6i along c."]}, "run_times": {"this_property": ["r²SCAN single point with independent-particle optics (12 atoms, 360 k-points, 89 empty bands): 40 min on 4 vCPUs (AMD EPYC)."]}}